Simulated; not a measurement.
{"formula": "MgSe2O5", "space_group": "Pbcn", "property": "doping limits", "method": {"name": "r²SCAN supercells of the charged native defects, at one k-point, corrected for their size, and set against HSE06's band edges", "program": "VASP 6.6.1, with our DFT code for the band edges and the permittivity, and pydefect 0.10.1 for the correction", "known_error": "Where two crystals' limits differed by 0.75 eV or more, the one with the lower value had reached the higher measured carrier density in 26 of 26 p-type pairs, mostly against three oxides, and 36 of 47 n-type ones, and in wide gaps the limits can be too hopeful by 0.7 eV or more."}, "notes": ["The limits are from vacancies of Mg, Se and O; the vacancy of a whole Se₂O₅ ion; interstitial Mg, Se and O; the antisites O on Mg, O on Se, Mg on O, Se on O, Se on Mg and Mg on Se. Net charges are in brackets, with any spin. With its electrons paired, each is taken at its usual charges, or, if it has none, at growing charges of both signs, up to one that is too great for it, and beyond 4 only as far as its ions' full charges lead. Unpaired electrons are tried where one of those states has a level for them. A listed state needn't be the defect's stable one anywhere in the gap, and at a high charge may include carriers that the host traps beside it. No molecular ion was calculated as an interstitial. The supercell has 128 atoms, and its images lie 12.4 Å apart. There, at one mean-value k-point, away from Γ, VASP relaxed 127 defect structures with PBEsol, and then, with r²SCAN, each defect's best at each charge that it held. A relaxation stops, often at its first step in the second functional, once it is predicted to gain under 4 meV more in the first or 8 meV in the second, and that gain is counted. One that runs out of steps may have up to 50 meV left. The size correction (after Kumagai and Oba) uses a static permittivity of 6.8 to 11.4 by axis.", "A limit is the Fermi level at which the first of these native defects costs nothing, and says nothing of whether a dopant dissolves or is shallow.", "The remaining notes are on the crystal's structure and ground state.", "The gap in r²SCAN is typically 20 to 30% too narrow, by our tests."], "caution": "Some of these results are doubtful; see the notes after them.", "structure": {"cell": {"a": 6.825, "b": 10.39, "c": 6.044}, "sites": [["Mg", "4c", 0, 0.0601, 0.25], ["Se", "8d", 0.1329, 0.3456, 0.0304], ["O", "4c", 0, 0.4315, 0.25], ["O", "8d", 0.1576, 0.0679, 0.5477], ["O", "8d", 0.1912, 0.2086, 0.1572]], "relaxed_in": "r²SCAN", "starting_structure": "a calculated one from the Materials Project"}, "values": {"host_band_gap_eV": 4.4, "p_type_limit_above_valence_band_eV": 0.73, "n_type_limit_below_conduction_band_eV": 1.47, "growth_for_these_limits": "the best for each doping"}, "ground_state": {"method": "r²SCAN", "program": "our DFT code", "energy_above_hull_meV_per_atom": 0, "magnetic_order": "none"}, "notes_on_the_results": {"notes": ["Aligned by the mean electrostatic potential, HSE06's valence-band top lies 0.53 eV below r²SCAN's, and its conduction-band bottom 0.37 eV above r²SCAN's, whose gap is 3.50 eV with the supercell's settings. The chemical potentials are bounded by the crystal's competing phases, calculated in our DFT code with r²SCAN at 0 K, and by O₂ at 1000 K and 1 bar, with free energies from CODATA and the NIST-JANAF tables. Any lower form of its own formula is ignored.", "p-type limit: 0.73 eV, counted from the valence-band top into the gap. With the Fermi level there, the O vacancy (2+) costs nothing. This is in the growth that favours p-type doping most, with chemical potentials, counted from the elements at 0 K, of −5.49 eV for Mg, −0.17 eV for Se and −1.10 eV for O, in equilibrium with O₂ gas at 1000 K and 1 bar and solid MgSeO₃ (structure by analogy).", "In that growth, with the Fermi level at the valence-band top, the formation energies, in the order in which the donors would pin it, are −1.45 eV for the O vacancy (2+), −0.79 eV for Mg on O (4+), −0.31 eV for interstitial Mg (2+), −0.26 eV for Se on Mg (2+), −0.20 eV for Mg on O (3+, spin 1/2), −0.19 eV for interstitial Se (4+), 0.08 eV for Se on O (6+), 0.34 eV for Se on O (5+, spin 1/2), 0.37 eV for Se on O (4+), 0.59 eV for interstitial Se (3+, spin 1/2), 0.45 eV for the Se₂O₅ vacancy (2+), 0.98 eV for Se on O (3+, spin 1/2), 0.73 eV for Mg on O (2+), 0.60 eV for the O vacancy (+, spin 1/2), 1.45 eV for Se on O (2+), 1.59 eV for Se on Mg (+, spin 1/2), 1.67 eV for interstitial Mg (+, spin 1/2), 1.76 eV for Se on O (+, spin 1/2), 5.72 eV for O on Mg (2+), 3.37 eV for Mg on O (+, spin 1/2), 7.17 eV for O on Se (2+), 5.57 eV for O on Mg (+, spin 1/2) and 6.55 eV for O on Se (+, spin 1/2). Where a defect costs more at a greater charge, by these energies it never takes that charge with the Fermi level in the gap. For a lower form of Se on O (6+) there is only a rough estimate from PBEsol, by which it would pin the Fermi level later. Around the O vacancy (2+), its nearest Se (at first 1.67 Å away) moves about 0.6 Å outwards.", "n-type limit: 1.47 eV, counted from the conduction-band bottom into the gap. With the Fermi level there, the Mg vacancy (2−) costs nothing. This is in the growth that favours n-type doping most, with chemical potentials, counted from the elements at 0 K, of −5.40 eV for Mg, 0.00 eV for Se and −1.18 eV for O, in equilibrium with elemental Se and solid MgSeO₃ (structure by analogy). The limit depends on how stable solid MgSeO₃ really is, for which only a predicted structure was used.", "In that growth, with the Fermi level at the conduction-band bottom, the formation energies, in the order in which the acceptors would pin it, are −2.94 eV for the Mg vacancy (2−), −4.16 eV for O on Mg (4−), −1.66 eV for Mg on Se (2−), −1.54 eV for interstitial O (2−), −2.34 eV for the Se vacancy (4−), −1.74 eV for the Se vacancy (3−, spin 1/2), −1.64 eV for O on Mg (3−, spin 1/2), −1.36 eV for Se on O (4−), −0.97 eV for Se on O (5−, spin 1/2), −0.10 eV for O on Mg (2−), −0.10 eV for Se on O (2−), −0.07 eV for O on Se (6−), 0.54 eV for O on Se (4−), 0.61 eV for Mg on O (4−), 1.54 eV for Mg on O (3−, spin 1/2), 1.23 eV for O on Se (2−), 2.29 eV for O on Se (3−, spin 1/2), 0.82 eV for interstitial O (−, spin 1/2), 1.01 eV for the Mg vacancy (−, spin 1/2), 2.22 eV for Mg on O (2−), 1.16 eV for Se on O (−, spin 1/2), 2.53 eV for O on Mg (−, spin 1/2), 3.18 eV for O on Se (−, spin 1/2) and 4.36 eV for Mg on O (−, spin 1/2). Where a defect costs more at a greater charge, by these energies it never takes that charge with the Fermi level in the gap. For Mg on Se (−) there is only a rough estimate from PBEsol, by which it would pin the Fermi level later. Around the Mg vacancy (2−), its 6 nearest O (at first 2.10 Å away) move about 0.2 Å outwards.", "HSE06 often falls short in a gap this wide. DD-RSH-CAM, a hybrid whose exact exchange follows the crystal's screening in r²SCAN, puts the band edges 5.8 eV apart, by our DFT code and without spin–orbit coupling. In oxides that is often 0.5 eV or more too wide. With its edges in place of HSE06's, the same defects would give a p-type limit of 1.65 eV and an n-type limit of 1.98 eV. In our tests on four oxides and nitrides, published n-type limits lay within about 0.2 eV of DD-RSH-CAM's, and three p-type ones between the two hybrids'.", "Interstitial Se (6+), interstitial Se (5+), O on Mg (4+), O on Mg (3+), O on Se (4+), O on Se (3+), Se on Mg (4+) and Se on Mg (3+) are left out, since each doesn't hold that charge here, and takes electrons from the valence band or from distant atoms. O on Se (5−) and Se on O (3−) are left out, since each doesn't hold that charge here, and gives electrons to the conduction band or to distant atoms. Whether a defect holds a charge was tested only in PBEsol or r²SCAN, so a state that is left out might be held with the Fermi level between r²SCAN's band edge and HSE06's. A hole or an electron in a wide orbital that is made of a band's own states is taken to move with that band's edge from r²SCAN to HSE06. The formation energies above include that change, which is 1.06 eV for O on Se (2+), 0.53 eV for O on Se (+, spin 1/2) and 0.53 eV for the Mg vacancy (−, spin 1/2)."]}, "run_times": {"this_property": ["Our DFT code, r²SCAN single point (32 atoms, 24 k-points): 16 s on 4 vCPUs (AMD EPYC).", "Our DFT code, HSE06 single point with band energies (32 atoms, 18 k-points, bands at 1 k-point): 92 s on 16 vCPUs (AMD EPYC).", "Our DFT code, r²SCAN single point with band energies (32 atoms, 75 k-points, bands at 4 k-points): 11 s on 16 vCPUs (AMD EPYC).", "Our DFT code, r²SCAN DFPT Γ-point phonons, permittivity and Born charges with their ground state (32 atoms, 24 k-points, further k-points of its own for the field's response): 2.1 min on 16 vCPUs (AMD EPYC).", "pydefect, finite-size charge corrections, 174 runs: 2 to 4 s each on 4 vCPUs, summing to 7.1 min.", "Our DFT code, r²SCAN DFPT permittivity and Born charges with their ground state (32 atoms, 24 k-points, further k-points of its own for the field's response): 32 s on 16 vCPUs (AMD EPYC).", "Our DFT code, RPA@r²SCAN dielectric matrix at one q-point with its ground state (32 atoms, 2 k-points, 1,788 empty bands, 150 eV screening cutoff): 86 s on 16 vCPUs (AMD EPYC).", "Our DFT code, DD-RSH-CAM single point (32 atoms, 18 k-points): 2.7 min on 16 vCPUs (AMD EPYC).", "Our DFT code, DD-RSH-CAM's screened stand-in single point with band energies (32 atoms, 18 k-points, bands at 1 k-point): 2.6 min on 16 vCPUs (AMD EPYC).", "Its runs, timed or not, include those on the perfect crystal, and any on an element, but not those behind its hull of competing phases."]}}